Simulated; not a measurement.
{"formula": "C10H14Br2Ru", "space_group": "P-1", "property": "Bader charges", "method": {"name": "r²SCAN+rVV10, with Bader's analysis of the density", "program": "our DFT code", "known_error": "In our tests on over 100 crystals, our DFT code's and VASP's mean charges of an element differed by 0.01 e in the median, and by about 0.3 e at most, in perchlorates, where our DFT code's match a calculation with all the electrons."}, "notes": ["Sites are numbered by element in the order of the structure's list, and are given only where an element's atoms differ by 0.05 e or more.", "A Bader charge is not an oxidation state: in a salt it's usually smaller, and in an alloy it also counts how the atoms share the space.", "Our own script averages the atoms' charges, and gives any maximum of the density on a bond between two like atoms of a non-metal or metalloid to those atoms.", "The remaining notes are on the crystal's structure and ground state.", "In a crystal of molecules, the gap in r²SCAN+rVV10 was typically 35 to 45% narrower than by G₀W₀ in our tests."], "caution": "The crystal's structure or ground state is in some doubt; see the notes after the results.", "structure": {"cell": {"a": 7.702, "b": 8.396, "c": 9.524, "alpha": 89.67, "beta": 75.18, "gamma": 68.75}, "sites": [["Ru", "2i", 0.1473, 0.48, 0.2976], ["C", "2i", 0.0362, 0.8604, 0.1679], ["C", "2i", 0.1854, 0.6893, 0.1744], ["C", "2i", 0.2179, 0.5483, 0.0772], ["C", "2i", 0.2669, 0.8118, 0.383], ["C", "2i", 0.2956, 0.6652, 0.2793], ["C", "2i", 0.3526, 0.3802, 0.0822], ["C", "2i", 0.3772, 0.2351, 0.9788], ["C", "2i", 0.4248, 0.4977, 0.2859], ["C", "2i", 0.4534, 0.3531, 0.1913], ["C", "2i", 0.4161, 0.8229, 0.7906], ["H", "2i", 0.05, 0.151, 0.9033], ["H", "2i", 0.0589, 0.0825, 0.7242], ["H", "2i", 0.1048, 0.9511, 0.1256], ["H", "2i", 0.1321, 0.5676, -0.0003], ["H", "2i", 0.1301, 0.8461, 0.4681], ["H", "2i", 0.3084, 0.2838, 0.8921], ["H", "2i", 0.3121, 0.1484, 0.0353], ["H", "2i", 0.2773, 0.8589, 0.8737], ["H", "2i", 0.2627, 0.9262, 0.3262], ["H", "2i", 0.3842, 0.778, 0.4354], ["H", "2i", 0.3867, 0.8274, 0.6845], ["H", "2i", 0.5308, 0.1612, 0.9292], ["H", "2i", 0.4985, 0.4753, 0.3713], ["H", "2i", 0.5213, 0.0818, 0.1982], ["Br", "2i", 0.0525, 0.6845, 0.752], ["Br", "2i", 0.1705, 0.3112, 0.5262]], "relaxed_in": "r²SCAN+rVV10", "starting_structure": "a measured one from the Crystallography Open Database"}, "values": {"mean_charges_e": {"Ru": 0.85, "C": -0.05, "H": 0.05, "Br": -0.51}, "charges_of_unlike_sites_e": {"C1": -0.02, "C2": -0.08, "C3": -0.12, "C4": -0.02, "C5": -0.06, "C6": -0.06, "C7": -0.01, "C8": -0.1, "C9": -0.07, "C10": 0.0, "H1": 0.03, "H2": 0.06, "H3": 0.04, "H4": 0.12, "H5": 0.07, "H6": 0.04, "H7": 0.05, "H8": 0.04, "H9": 0.04, "H10": 0.03, "H11": 0.04, "H12": 0.02, "H13": 0.09, "H14": 0.03, "Br1": -0.56, "Br2": -0.46}, "mean_basin_volumes_Å3": {"Ru": 15.1, "C": 9.1, "H": 6.6, "Br": 35.5}}, "ground_state": {"method": "r²SCAN+rVV10", "program": "our DFT code", "energy_above_hull_meV_per_atom": 58, "magnetic_order": "none"}, "notes_on_the_results": {"notes": ["The basins leave out 2% of the cell, where the density is under 0.001 electrons per bohr³.", "The remaining notes are on the crystal's structure and ground state.", "The crystal's relaxation moved far from the starting structure."]}, "run_times": {"this_property": ["Our DFT code, r²SCAN+rVV10 single point with Bader charges (54 atoms, 80 k-points): 33 s on 16 vCPUs (AMD EPYC)."]}}